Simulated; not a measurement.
{"formula": "AgCu2AsTe4", "space_group": "I-42m", "property": "phonon spectrum", "method": {"name": "harmonic phonons by finite displacements in r²SCAN+rVV10", "program": "The DFT code for the forces and phonopy 4.13 for the interpolation, with our own scripts for the force constants and sums", "known_error": "In our tests on crystals that r²SCAN makes metals without moments, the entropy at 298 K was typically 2% from the measured one and at worst 13% too low (13 crystals), the highest optical frequency at Γ, without any longitudinal shift, typically 4% and at worst 14% (14), and the zone's boundary wasn't tested."}, "notes": ["The force constants are from frozen waves at 4 distinct wavevectors, on a superlattice that is at least 12 Å across. The softest waves were calculated again with more k-points.", "The electrons are smeared by 0.15 eV, which weakens any anomaly that comes from the Fermi surface.", "The sums over the modes are given whether or not the crystal survives to each temperature, and leave out anharmonicity, thermal expansion and the electrons' part.", "The k-points can move a metal's low modes far: in our tests a denser mesh raised one by half in one metal, and made a large imaginary one real in another.", "An instability that the Fermi surface causes between the calculated wavevectors could be missed, as could a weak one to a uniform strain.", "The Debye temperature is that of a Debye spectrum with the same mean frequency, and can lie far from the usual one, which rests on the sound waves.", "The dispersion's lines are in the reciprocal axes of the conventional cell, and run from Γ up to the wave that doubles the primitive cell. A point with * is interpolated, which is least sure for the lowest branches, and can make a real mode imaginary.", "Wavevectors q are in the reciprocal axes of the conventional cell.", "The values leave out spin–orbit coupling.", "The remaining notes are on the crystal's structure and ground state.", "r²SCAN+rVV10 puts Cu's and Ag's filled d levels too high, so such a compound's gap is typically 0.6 to 1.1 eV too narrow, and can close."], "caution": "Some of these results are doubtful; see the notes after them.", "structure": {"cell": {"a": 6.131, "c": 11.72}, "sites": [["Ag", "2a", 0, 0, 0], ["Cu", "4d", 0, 0.5, 0.25], ["As", "2b", 0, 0, 0.5], ["Te", "8i", 0.243, 0.243, 0.3622]], "relaxed_in": "r²SCAN+rVV10", "starting_structure": "a calculated one from the Alexandria database"}, "values": {"has_imaginary_modes": false, "highest_frequency_cm-1": 206, "optical_frequencies_at_gamma_cm-1": [33, 33, 62, 64, 64, 67, 119, 125, 125, 132, 137, 139, 153, 168, 168, 177, 185, 185, 191, 191, 200], "frequencies_at_zone_boundary_cm-1": {"q = (0, 0, 1)": [24, 24, 36, 36, 51, 52, 57, 57, 86, 90, 126, 126, 134, 140, 150, 160, 168, 168, 174, 184, 184, 198, 206, 206], "q = (1/2, 1/2, 0)": [31, 34, 34, 34, 38, 44, 49, 69, 105, 107, 108, 123, 132, 140, 140, 167, 168, 168, 170, 186, 188, 196, 199, 200], "q = (1/2, 0, 1/2)": [34, 38, 42, 50, 53, 60, 67, 68, 91, 93, 113, 119, 130, 137, 139, 159, 159, 178, 181, 182, 186, 192, 197, 203]}, "dispersion_cm-1": {"(ζ, 0, 0)": {"ζ = 0": [0, 0, 0, 33, 33, 62, 64, 64, 67, 119, 125, 125, 132, 137, 139, 153, 168, 168, 177, 185, 185, 191, 191, 200], "ζ = 1/4*": [23, 27, 37, 39, 46, 56, 66, 67, 68, 112, 118, 129, 130, 134, 138, 154, 164, 174, 178, 185, 186, 192, 195, 197], "ζ = 1/2*": [38, 38, 39, 45, 56, 62, 65, 68, 87, 104, 104, 123, 128, 138, 139, 158, 159, 179, 180, 183, 186, 193, 196, 202], "ζ = 3/4*": [36, 38, 38, 40, 51, 56, 57, 61, 90, 95, 116, 124, 136, 137, 142, 159, 164, 175, 178, 183, 184, 195, 203, 206], "ζ = 1": [24, 24, 36, 36, 51, 52, 57, 57, 86, 90, 126, 126, 134, 140, 150, 160, 168, 168, 174, 184, 184, 198, 206, 206]}, "(ζ, ζ, 0)": {"ζ = 0": [0, 0, 0, 33, 33, 62, 64, 64, 67, 119, 125, 125, 132, 137, 139, 153, 168, 168, 177, 185, 185, 191, 191, 200], "ζ = 1/8*": [16, 17, 33, 33, 40, 57, 65, 66, 67, 115, 121, 128, 131, 135, 138, 154, 168, 168, 178, 184, 186, 192, 193, 199], "ζ = 1/4*": [27, 32, 34, 41, 51, 60, 62, 65, 71, 113, 114, 125, 133, 136, 138, 156, 168, 169, 181, 182, 187, 194, 196, 196], "ζ = 3/8*": [30, 36, 39, 40, 42, 48, 49, 70, 89, 109, 117, 119, 134, 138, 140, 161, 168, 169, 176, 185, 188, 196, 197, 199], "ζ = 1/2": [31, 34, 34, 34, 38, 44, 49, 69, 105, 107, 108, 123, 132, 140, 140, 167, 168, 168, 170, 186, 188, 196, 199, 200]}, "(0, 0, ζ)": {"ζ = 0": [0, 0, 0, 33, 33, 62, 64, 64, 67, 119, 125, 125, 132, 137, 139, 153, 168, 168, 177, 185, 185, 191, 191, 200], "ζ = 1/4*": [12, 12, 24, 33, 33, 60, 63, 63, 65, 121, 125, 125, 128, 138, 141, 154, 168, 168, 177, 184, 184, 194, 194, 200], "ζ = 1/2*": [21, 21, 32, 32, 46, 57, 60, 60, 60, 116, 125, 125, 128, 140, 144, 157, 168, 168, 176, 184, 184, 199, 200, 200], "ζ = 3/4*": [24, 24, 34, 34, 52, 54, 58, 58, 70, 104, 126, 126, 132, 141, 148, 159, 168, 168, 174, 184, 184, 198, 204, 204], "ζ = 1": [24, 24, 36, 36, 51, 52, 57, 57, 86, 90, 126, 126, 134, 140, 150, 160, 168, 168, 174, 184, 184, 198, 206, 206]}}, "density_of_states": {"bin_width_cm-1": 20, "percent_of_modes": [0, 13, 14, 8, 3, 10, 12, 7, 12, 19, 3]}, "mean_frequency_cm-1": 119, "mean_frequency_by_element_cm-1": {"Ag": 84, "Cu": 134, "As": 162, "Te": 109}, "debye_temperature_of_the_mean_frequency_K": 227, "widest_gap_cm-1": 0, "zero_point_energy_meV_per_atom": 22.0, "vibrational_free_energy_meV_per_atom": {"50 K": 20, "100 K": 13, "200 K": -15, "298 K": -55, "600 K": -221, "1000 K": -501}, "vibrational_entropy_J_per_K_mol_atoms": {"50 K": 8.4, "100 K": 19.2, "200 K": 34.1, "298 K": 43.5, "600 K": 60.7, "1000 K": 73.3}, "isochoric_heat_capacity_J_per_K_mol_atoms": {"50 K": 11.5, "100 K": 19.1, "200 K": 23.2, "298 K": 24.1, "600 K": 24.7, "1000 K": 24.9}, "isochoric_specific_heat_at_298_K_J_per_g_K": 0.235, "mean_on_site_force_constant_N_per_m": {"Ag": 57, "Cu": 79, "As": 132, "Te": 112}, "rms_displacement_along_one_axis_at_298_K_Å": {"Ag": 0.156, "Cu": 0.147, "As": 0.112, "Te": 0.126}, "rms_displacement_along_one_axis_at_0_K_Å": {"Ag": 0.051, "Cu": 0.053, "As": 0.044, "Te": 0.042}, "rms_displacement_by_axis_at_298_K_Å": {"Ag": {"c": 0.15, "perpendicular to c": 0.16}, "Cu": {"c": 0.15, "perpendicular to c": 0.146}, "As": {"c": 0.108, "perpendicular to c": 0.114}, "Te": {"c": 0.13, "perpendicular to c": 0.123}}}, "ground_state": {"method": "r²SCAN+rVV10", "program": "dft", "energy_above_hull_meV_per_atom": 30, "magnetic_order": "none"}, "notes_on_the_results": {"notes": ["The zone's boundary is listed only where a wave doubles the cell. The softest mode there has 65% of its kinetic energy on Te and 33% on Cu, and moves the atoms mostly perpendicular to c. Cu moves furthest.", "The spectrum has no gap wider than 6 cm⁻¹.", "It's calculated as a metal, without LO–TO splitting, so if the real crystal has a gap, the top of each band of modes may be too low."]}, "run_times": {"this_property": ["r²SCAN+rVV10 single point (8 atoms, 8×8×8 k-mesh): 46 s on 4 vCPUs (AMD EPYC).", "r²SCAN+rVV10 single point, 39 runs: from 19 s (8 atoms, 1,024 k-points) to 2.8 min (16 atoms, 256 k-points) on 16 vCPUs, summing to 49 min.", "phonopy, phonon spectrum and thermal properties from given force constants (8 atoms): 1 s on 4 vCPUs (AMD EPYC).", "phonopy, phonon density of states from given force constants (8 atoms): 1 s on 4 vCPUs (AMD EPYC).", "phonopy, phonon dispersion from given force constants (8 atoms): 1 s on 4 vCPUs (AMD EPYC).", "Together these used 13 vCPU-hours."]}}